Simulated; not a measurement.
{"formula": "KScH2As2O8", "space_group": "C2/c", "property": "spin–orbit splittings at the band edges", "method": {"name": "r²SCAN with spin–orbit coupling", "program": "dft", "known_error": "In our tests on 11 semiconductors with no atom heavier than tellurium, r²SCAN's split-off energies were typically 5% under the measured ones (in Carrier and Wei, arXiv:cond-mat/0403409), while its gaps are usually too narrow, and its spin splittings have had only one test against measurement (Sakano et al., arXiv:1205.3005)."}, "notes": ["The bands, and so the gap, were made self-consistent with spin–orbit coupling, with no atom moved.", "The crystal has an inversion, which with time reversal keeps every level twofold, so no band's spins are split.", "Coordinates of k are in the reciprocal axes of the conventional cell.", "The remaining notes are on the crystal's structure and ground state.", "The gap in r²SCAN is typically 20 to 30% too narrow, by our tests."], "values": {"r²SCAN_gap_without_the_coupling_eV": 4.93, "r²SCAN_gap_with_the_coupling_eV": 4.93, "valence_top_at": "near k = (0.11, 1, −0.22)", "conduction_bottom_at": "Γ", "valence_spin_splitting_meV": 0, "valence_spin_splitting_coefficient_α_eV_Å": 0, "conduction_spin_splitting_meV": 0, "conduction_spin_splitting_coefficient_α_eV_Å": 0}, "structure": {"cell": {"a": 8.42, "b": 10.579, "c": 9.198, "beta": 109.72}, "sites": [["K", "4c", 0.25, 0.25, 0], ["Sc", "4e", 0, 0.1406, 0.25], ["H", "8f", 0.1837, 0.4857, 0.5444], ["As", "8f", 0.2235, 0.0968, 0.6393], ["O", "8f", 0.0523, 0.1363, 0.4899], ["O", "8f", 0.1389, 0.4867, 0.4297], ["O", "8f", 0.1824, 0.0031, 0.7696], ["O", "8f", 0.1832, 0.2742, 0.2656]], "relaxed_in": "r²SCAN", "starting_structure": "a measured one from the Crystallography Open Database"}, "ground_state": {"method": "r²SCAN", "program": "dft", "energy_above_hull_meV_per_atom": 0, "magnetic_order": "none"}, "notes_on_the_results": {"notes": ["Without the coupling, neither edge is a threefold level that lies clear of the other bands, so no split-off energy is given."]}, "run_times": {"this_property": ["r²SCAN+SOC single point with band energies (28 atoms, 30 k-points, with a search for the band edges over many further k-points): 31 s on 16 vCPUs (AMD EPYC)."]}}